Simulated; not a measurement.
{"formula": "EuCr2As2", "space_group": "I4/mmm", "property": "surface energy and work function", "of": {"face": "(1 0 1)", "termination": "As, with Cr at 0.47 Å beneath it as cut"}, "method": {"name": "r²SCAN on a slab", "program": "dft", "known_error": "In our r²SCAN tests on four faces of Fe and Ni, work functions were 0.25 to 1.0 eV too low, and Fe's mean surface energy matched measurement; other magnets' are untested."}, "notes": ["The slab was started in the crystal's magnetic order, and no other was tried at the face.", "The surface stress is rough: in our test on one face of a metal, it went from 0.8 to 1.9 N/m with the mesh and the thickness.", "The moments are sizes, for each element's outermost atoms, however deep those lie. Each is within a sphere whose radius is about 0.4 of its atom's shortest bond, so a change in that bond at the face changes the value by that alone.", "The cut breaks 15.4 Eu–As (3.25 Å), 7.7 Cr–As (2.52 Å), 7.7 Cr–Cr (2.86 Å) and 7.7 Eu–Cr (3.65 Å) bonds per nm², for the two new faces together.", "The slab is bare and stoichiometric. A learned potential (PET-OMat) chose its cut and starting positions, from which r²SCAN relaxed it. A reconstruction may have been missed, and no other thickness was tried.", "The remaining notes are on the crystal's structure and ground state.", "r²SCAN puts Eu's filled 4f levels too high, which narrows the gap of a compound of divalent Eu or closes it, and its volume can be 5% too small.", "r²SCAN can give a metal moments that are too large, or that the real one lacks, and can choose the wrong order.", "r²SCAN's large moments on Cr made several metals' volumes over 5% too large in our tests."], "caution": "The crystal's structure or ground state is in some doubt; see the notes after the results.", "structure": {"cell": {"a": 4.045, "c": 12.203}, "sites": [["Eu", "2a", 0, 0, 0], ["Cr", "4d", 0, 0.5, 0.25], ["As", "4e", 0, 0, 0.3728]], "relaxed_in": "r²SCAN", "starting_structure": "a calculated one from the Materials Project", "slab": {"atoms": 30, "thickness_A": 11.5, "surface_cell": {"a": 4.05, "b": 12.85, "gamma": 90.0}}}, "values": {"surface_energy_J_per_m2": 1.03, "work_function_eV": 4.52, "tensile_surface_stress_averaged_over_directions_N_per_m": 0.4, "outer_atoms_move_out_from_slab_middle_A": {"As": -0.01}, "moment_within_spheres_of_topmost_atoms_μB": {"Cr": 3.29, "Eu": 6.76}, "their_moment_within_spheres_in_the_crystal_μB": {"Cr": 3.13, "Eu": 6.81}}, "ground_state": {"method": "r²SCAN", "program": "dft", "energy_above_hull_meV_per_atom": 0, "magnetic_order": "antiferromagnetic"}, "notes_on_the_results": {"notes": ["The remaining notes are on the crystal's structure and ground state.", "In its magnetic order, a distortion shifts atoms by up to 0.01 Å, which is averaged out in the structure that is given."]}, "run_times": {"this_property": ["The learned potential PET-OMat, first guess at the structure, which DFT may not use (10 atoms): 12 s on 4 vCPUs (AMD EPYC).", "The learned potential PET-OMat, screening and relaxations of candidate slabs, 3 runs (at most 96 atoms): from 49 s (1 face) to 2.4 min (13 faces) on 16 vCPUs (AMD EPYC), summing to 4.4 min.", "r²SCAN relaxation in a fixed cell, 3 runs (spin-polarised, cell with vacuum): from 52 s (30 atoms, 27 k-points, 5 steps) to 2.5 min (40 atoms, 27 k-points, 8 steps) on 16 vCPUs (AMD EPYC), summing to 4.3 min.", "r²SCAN single point, 6 runs (spin-polarised): from 46 s (10 atoms, 1,190 k-points) to 2.4 min (40 atoms, 56 k-points, cell with vacuum) on 16 vCPUs (AMD EPYC), summing to 7.8 min.", "Together these used 4.4 vCPU-hours.", "These runs were for 3 cuts of its faces together."]}}